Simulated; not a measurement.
{"formula": "SrMnAsO6", "space_group": "P312", "property": "magnetic ground state among collinear orders", "method": {"name": "r²SCAN+U (U = 1.7 eV on Mn)", "program": "dft", "known_error": "On oxides and halides with a U in our tests, it told rightly whether a magnet has a net moment or is an antiferromagnet in 158 of 184, missed measured ordered moments by 0.3 μB on average, and gave an order to 10 of 11 that really have none. Its competing phases and elements may have used one too. Put on one zero, their energies agreed within 0.13 meV per atom in nine of ten, but about one magnetic run in fifty ended in another state."}, "notes": ["The moments are spins alone, and a site's is that within a sphere whose radius is about 0.4 of its atom's shortest bond.", "The polarisation is averaged over about 0.1 eV."], "caution": "Some of these results are doubtful; see the notes after them.", "structure": {"cell": {"a": 4.905, "c": 5.447}, "sites": [["Sr", "1a", 0, 0, 0], ["Mn", "1d", "1/3", "2/3", 0.5], ["As", "1f", "2/3", "1/3", 0.5], ["O", "6l", 0.3871, 0.0075, 0.3082]], "relaxed_in": "r²SCAN+U (U = 1.7 eV on Mn)", "starting_structure": "a calculated one from the Alexandria database"}, "values": {"magnetic_order": "ferromagnetic", "kind_of_order_is_decided_in_this_method": true, "net_moment_μB_per_formula_unit": 2.0, "magnetisation_T": 0.21, "site_moments_μB": {"Mn": 2.42, "O": -0.12}, "spin_polarisation_at_fermi_level_percent": 100, "whole_band_gap_of_the_insulating_spin_eV": 3.45, "list_of_orders": [{"order": "parallel spins", "energy_meV_per_magnetic_atom": 0}, {"order": "spins opposed in none of the Mn–Mn pairs at 4.90 Å and all at 5.45 Å", "energy_meV_per_magnetic_atom": 5.5}, {"order": "spins opposed in 1/3 of the Mn–Mn pairs at 4.90 Å and none at 5.45 Å", "energy_meV_per_magnetic_atom": 56}, {"order": "spins opposed in 2/3 of the Mn–Mn pairs at 4.90 Å and all at 5.45 Å", "energy_meV_per_magnetic_atom": 93}]}, "ground_state": {"method": "r²SCAN+U", "program": "dft", "energy_above_hull_meV_per_atom": 107}, "notes_on_the_results": {"notes": ["By their coarse meshes of k-points, the list's energies can be several meV off.", "This is the lowest state found from 11 collinear starts. The list's distances and energies, per Mn, are from rougher runs with fewer k-points, on the structure relaxed from parallel spins. With the full k-points, and relaxed only where that promised a gain, the best other state lies 5.7 meV per Mn higher. The list leaves out further states, from +94 up.", "The Mn ions lie on a symmetry axis and, by a rough count from the net moment, may have their d level partly filled, and no run started from a Jahn–Teller distortion that alternates from ion to ion. So r²SCAN+U could have missed a gap that needs such a distortion, or an order of the orbitals or charges.", "The electrons with a U may settle in several states, and this is the lowest that a search found in this cell.", "It is a half-metal, with its gap in the minority spin.", "The crystal comes out as a metal with its U, which suits insulators: a U favours moments, and an order of charges or orbitals that would open a gap can be missed."]}}